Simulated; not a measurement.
{"formula": "CaPd3Ge2", "space_group": "C2/m", "property": "Bader charges", "method": {"name": "r²SCAN, with Bader's analysis of the density", "program": "our DFT code", "known_error": "In our tests on over 100 crystals, our DFT code's and VASP's mean charges of an element differed by 0.01 e in the median, and by about 0.3 e at most, in perchlorates, where our DFT code's match a calculation with all the electrons."}, "notes": ["Sites are numbered by element in the order of the structure's list, and are given only where an element's atoms differ by 0.05 e or more.", "A Bader charge is not an oxidation state: in a salt it's usually smaller, and in an alloy it also counts how the atoms share the space.", "Our own script averages the atoms' charges, and gives any maximum of the density on a bond between two like atoms of a non-metal or metalloid to those atoms.", "Electrons between the atoms, as in an electride, count as an atom's unless the density has a maximum there."], "values": {"mean_charges_e": {"Ca": 1.43, "Pd": -0.5, "Ge": 0.04}, "charges_of_unlike_sites_e": {"Pd1": -0.47, "Pd2": -0.47, "Pd3": -0.48, "Pd4": -0.57, "Pd5": -0.5, "Ge1": 0.06, "Ge2": 0.16, "Ge3": -0.1}, "mean_basin_volumes_Å3": {"Ca": 13.5, "Pd": 19.3, "Ge": 17.5}}, "structure": {"cell": {"a": 16.616, "b": 4.022, "c": 10.019, "beta": 107.47}, "sites": [["Ca", "2a", 0, 0, 0], ["Ca", "4i", 0.1583, 0, 0.7008], ["Pd", "2d", 0, 0.5, 0.5], ["Pd", "4i", 0.0392, 0, 0.3281], ["Pd", "4i", 0.2168, 0, 0.3939], ["Pd", "4i", 0.3206, 0, 0.0356], ["Pd", "4i", 0.3787, 0, 0.799], ["Ge", "4i", 0.1964, 0, 0.1304], ["Ge", "4i", 0.3621, 0, 0.5454], ["Ge", "4i", 0.4602, 0, 0.2202]], "relaxed_in": "r²SCAN", "starting_structure": "a calculated one from the Alexandria database"}, "ground_state": {"method": "r²SCAN", "program": "our DFT code", "energy_above_hull_meV_per_atom": 8, "magnetic_order": "none"}, "run_times": {"this_property": ["Our DFT code, r²SCAN single point with Bader charges (18 atoms, 288 k-points): 31 s on 16 vCPUs (AMD EPYC)."]}}